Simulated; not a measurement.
{"series": "Loss of CO from M(CO)5(PF3) as a neutral molecule, in the gas", "what_changes": "the central atom, M", "about": "These values are gathered from the members' own records, and the series may have further members that aren't given here. A pair of members is compared in the methods that have both. The methods disagree on it if two put it in opposite orders, each by more than any stated margin, and it's otherwise too close to tell if one is within that margin. Signs are counted likewise. A percentage is null where the mean size is within the margin. Agreement between methods doesn't show that they're right.", "quantities": [{"quantity": "the reaction's enthalpy at 298 K, in kJ/mol", "methods_and_checks": ["Single points, in Gaussian bases, on PBE0-D3(BJ) structures, with shared vibrational and spin–orbit terms. CCSD(T) is in a triple-zeta basis, with MP2's correction to quadruple zeta. A member may never have been made. The check that follows covers only the members that are marked as within it. On 25 measured binding enthalpies of neutral ligands (mostly CO on transition metals, and amines and ethers on group 13), ωB97M-V is off by a mean of 13 kJ/mol (12%), and misses the marks that were set beforehand."], "members": [{"member": "Cr(CO)5(PF3)", "note": "It's within the check.", "ωB97M-V": 167.4, "PBE0-D3(BJ)": 190.7, "r²SCAN-D4": 194.8, "ωB97M(2)": 195.4, "CCSD(T)": 183.6}, {"member": "Mo(CO)5(PF3)", "note": "It's within the check.", "ωB97M-V": 158.3, "PBE0-D3(BJ)": 174.4, "r²SCAN-D4": 174.7, "ωB97M(2)": 170.5, "CCSD(T)": 163.0}, {"member": "W(CO)5(PF3)", "note": "It's within the check.", "ωB97M-V": 187.6, "PBE0-D3(BJ)": 203.5, "r²SCAN-D4": 204.4, "ωB97M(2)": 198.9, "CCSD(T)": 186.5}], "agreement": {"margin": 4.0, "all methods": {"on_each_member's_sign": {"agree": 3, "disagree": 0}, "on_each_pair's_order": {"agree": 2, "disagree": 0, "too_close_to_tell": 1}}, "PBE0-D3(BJ) against ωB97M-V": {"on_each_member's_sign": {"agree": 3, "disagree": 0}, "on_each_pair's_order": {"agree": 3, "disagree": 0}, "mean_difference": 18.4, "mean_absolute_difference_as_percent_of_the_mean_size": 10.8, "mean_absolute_difference_in_changes_between_members_as_percent_of_their_mean_size": 25.3}, "r²SCAN-D4 against ωB97M-V": {"on_each_member's_sign": {"agree": 3, "disagree": 0}, "on_each_pair's_order": {"agree": 3, "disagree": 0}, "mean_difference": 20.2, "mean_absolute_difference_as_percent_of_the_mean_size": 11.8, "mean_absolute_difference_in_changes_between_members_as_percent_of_their_mean_size": 37.5}, "ωB97M(2) against ωB97M-V": {"on_each_member's_sign": {"agree": 3, "disagree": 0}, "on_each_pair's_order": {"agree": 2, "disagree": 0, "too_close_to_tell": 1}, "mean_difference": 17.2, "mean_absolute_difference_as_percent_of_the_mean_size": 10.0, "mean_absolute_difference_in_changes_between_members_as_percent_of_their_mean_size": 57.0}, "CCSD(T) against ωB97M-V": {"on_each_member's_sign": {"agree": 3, "disagree": 0}, "on_each_pair's_order": {"agree": 2, "disagree": 0, "too_close_to_tell": 1}, "mean_difference": 6.6, "mean_absolute_difference_as_percent_of_the_mean_size": 4.3, "mean_absolute_difference_in_changes_between_members_as_percent_of_their_mean_size": 59.0}}}, {"quantity": "the length of the bond that breaks, in Å", "methods_and_checks": ["Relaxed in PBE0-D3(BJ), in the DFT code. On 33 measured gas-phase bond lengths, PBE0-D3(BJ) is off by a mean of 0.009 Å (0.5%), and passes the marks that were set beforehand."], "members": [{"member": "Cr(CO)5(PF3)", "PBE0-D3(BJ)": 1.888}, {"member": "Mo(CO)5(PF3)", "PBE0-D3(BJ)": 2.049}, {"member": "W(CO)5(PF3)", "PBE0-D3(BJ)": 2.046}]}]}